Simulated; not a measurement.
{"formula": "BaSiN2", "space_group": "Pnma", "property": "orbital make-up of the electronic states", "method": {"name": "r²SCAN, with Löwdin's projections of the states", "program": "our DFT code", "known_error": "In our tests on 61 crystals, our DFT code and VASP agreed within 0.05 eV on a centre and 1 point on a share nine times in ten, but another choice of orbitals often changes a share by 10 to 60% of itself, and typically moves a centre by 0.1 eV, or by 0.3 for an early metal's d and 0.7 for a metal's p."}, "notes": ["Our DFT code projects the states on free atoms' orbitals, made orthogonal by Löwdin's method, and our own script averages over energy, so counts and shares are approximate.", "A shell's centre is the mean energy of the middle 80% of its filled states, over all its element's atoms, and its marks are the means around their 10% and 90% points. Its count includes its share of the bonds, so a formally empty shell has one too.", "What a shell has below the lowest energy that is counted, as in the 2s bands of N, O and F, is left out, so its count can be short.", "Energies are from the valence-band top, and states are counted down to −12 eV, or −17 for Ba 5p. A shell may have gaps between its marks, so its centre is a mean and needn't be a level. Weight in a distant band can pull a mark far out, and the centre too.", "The shares of the highest filled and the lowest empty state are means over any states that are degenerate with them. Those within 0.3 eV can differ, since a flatter band nearby can outweigh that state.", "The rest of the states lies in shells that aren't named, such as most elements' outer s, or in no orbital, as between the atoms. Most metals' empty p shells aren't projected on, so their neighbours' counts and shares take in part of that weight.", "The empty d shell of Ba is projected on for the shares, and not for the counts.", "The d shell of Ba is wide enough to take in part of the neighbours' states, so its weight in the filled states can be too high.", "These states are calculated without spin–orbit coupling, which would split Ba 5p.", "The remaining notes are on the crystal's structure and ground state.", "The gap in r²SCAN is typically 20 to 30% too narrow, by our tests."], "values": {"filled_shells": {"Ba 5p": {"electrons_per_atom": 5.9, "centre_eV": -12.77, "lower_mark_eV": -14.1, "upper_mark_eV": -11.8}, "Si 3p": {"electrons_per_atom": 1.2, "centre_eV": -5.06, "lower_mark_eV": -7.3, "upper_mark_eV": -2.3}, "N 2p": {"electrons_per_atom": 4.6, "centre_eV": -2.87, "lower_mark_eV": -6.6, "upper_mark_eV": -0.8}}, "shares_within_0.3_eV_of_the_valence_band_top_percent": {"N 2p": 92, "Ba 5d": 4, "the rest": 4}, "shares_within_0.3_eV_of_the_conduction_band_bottom_percent": {"Ba 5d": 82, "N 2p": 5, "Si 3p": 4, "the rest": 9}, "shares_of_the_highest_filled_state_percent": {"N 2p": 95, "Ba 5d": 2, "the rest": 3}, "shares_of_the_lowest_empty_state_percent": {"Ba 5d": 82, "N 2p": 5, "Si 3p": 4, "the rest": 9}}, "structure": {"cell": {"a": 5.578, "b": 5.635, "c": 7.503}, "sites": [["Ba", "4c", 0.0967, 0.25, 0.3812], ["Si", "4c", 0.0506, 0.25, 0.8717], ["N", "4a", 0, 0, 0], ["N", "4c", 0.349, 0.25, 0.8055]], "relaxed_in": "r²SCAN", "starting_structure": "a guess, made by putting other elements into another crystal's structure, and relaxing or resizing it with learned potentials"}, "ground_state": {"method": "r²SCAN", "program": "our DFT code", "energy_above_hull_meV_per_atom": 91, "magnetic_order": "none"}, "notes_on_the_results": {"notes": ["The highest energy at which Ba 5p holds most of the states is −11.99 eV, and the next band begins 1.90 eV above that.", "The remaining notes are on the crystal's structure and ground state.", "The crystal's relaxation began in space group Pna2_1 with 16 atoms in the primitive cell, and ended within 0.03 Å of the higher symmetry of space group Pnma.", "The crystal lies 91 meV per atom above another structure of this formula, a measured one (COD 4311195) in space group Cmce."]}, "run_times": {"this_property": ["Our DFT code, r²SCAN single point with density of states, 2 runs (16 atoms, 100 k-points, 800-point k-mesh for the density of states): 46 to 52 s each on 16 vCPUs (AMD EPYC).", "Of these, the runs added for the analysis of the shells (methods run: r²SCAN) used 12 vCPU-minutes.", "Of these, the runs added for the analysis of the band edges (methods run: r²SCAN) used 14 vCPU-minutes.", "A calculation may also rest on runs that weren't added for it."]}}